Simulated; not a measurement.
{"formula": "RhSbSe", "space_group": "Pmn2_1", "property": "orbital make-up of the electronic states", "method": {"name": "r²SCAN, with Löwdin's projections of the states", "program": "our DFT code", "known_error": "In our tests on 61 crystals, our DFT code and VASP agreed within 0.05 eV on a centre and 1 point on a share nine times in ten, but another choice of orbitals often changes a share by 10 to 60% of itself, and typically moves a centre by 0.1 eV, or by 0.3 for an early metal's d and 0.7 for a metal's p."}, "notes": ["Our DFT code projects the states on free atoms' orbitals, made orthogonal by Löwdin's method, and our own script averages over energy, so counts and shares are approximate.", "A shell's centre is the mean energy of the middle 80% of its filled states, over all its element's atoms, and its marks are the means around their 10% and 90% points. Its count includes its share of the bonds, so a formally empty shell has one too.", "Energies are from the Fermi level, and states are counted down to −12 eV, or −17 for Sb 5s, Sb 5p and Se 4p. A shell may have gaps between its marks, so its centre is a mean and needn't be a level. Weight in a distant band can pull a mark far out, and the centre too.", "Densities of states are of both spins, and are converged to about 5%, except beside narrow peaks and in dips. Those at the Fermi level are averaged over about 0.1 eV, so beside a steep edge they take in its tail.", "The rest of the states lies in shells that aren't named, such as most elements' outer s, or in no orbital, as between the atoms. Most metals' empty p shells aren't projected on, so their neighbours' counts and shares take in part of that weight.", "These states are calculated without spin–orbit coupling, which would split Sb 5p and Se 4p."], "values": {"filled_shells": {"Rh 4d": {"electrons_per_atom": 8.3, "centre_eV": -2.93, "lower_mark_eV": -5.2, "upper_mark_eV": -1.5}, "Sb 5s": {"electrons_per_atom": 1.6, "centre_eV": -9.71, "lower_mark_eV": -11.4, "upper_mark_eV": -5.8}, "Sb 5p": {"electrons_per_atom": 3.0, "centre_eV": -3.65, "lower_mark_eV": -7.2, "upper_mark_eV": -1.3}, "Se 4p": {"electrons_per_atom": 4.4, "centre_eV": -3.96, "lower_mark_eV": -6.4, "upper_mark_eV": -1.2}}, "states_at_the_fermi_level_per_eV_per_atom": 0.062, "mean_states_per_eV_per_atom_in_ranges_from_the_fermi_level": {"−1.5 to 0 eV": 0.39, "−0.3 to 0 eV": 0.058, "0 to 0.3 eV": 0.063, "0 to 1.5 eV": 0.34}, "shares_at_the_fermi_level_percent": {"Rh 4d": 42, "Se 4p": 30, "Sb 5p": 14, "Sb 5s": 7, "the rest": 6}, "states_at_the_fermi_level_per_eV_per_atom_of_its_element": {"Rh 4d": 0.079, "Sb 5s": 0.013, "Sb 5p": 0.026, "Se 4p": 0.056}}, "structure": {"cell": {"a": 3.895, "b": 5.142, "c": 6.226}, "sites": [["Rh", "2a", 0, 0.2431, 0], ["Sb", "2a", 0, 0.4635, 0.372], ["Se", "2a", 0, 0.0481, 0.6276]], "relaxed_in": "r²SCAN", "starting_structure": "a calculated one from the Alexandria database"}, "ground_state": {"method": "r²SCAN", "program": "our DFT code", "energy_above_hull_meV_per_atom": 13, "magnetic_order": "none"}, "notes_on_the_results": {"notes": ["Within 1.5 eV of the Fermi level the density of states, per eV and atom and averaged over about 0.1 eV, is highest (0.93) at the lower end of that range. Within 1.5 eV of the Fermi level it is lowest (0.051) at −0.10 eV.", "The remaining notes are on the crystal's structure and ground state.", "The crystal lies 13 meV per atom above another structure of this formula, one from the Materials Project in space group P2_13."]}, "run_times": {"this_property": ["Our DFT code, r²SCAN single point with density of states (6 atoms, 378 k-points, 2,431-point k-mesh for the density of states): 17 s on 16 vCPUs (AMD EPYC)."]}}